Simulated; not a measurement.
{"formula": "RbCeScCl6", "space_group": "C2/c", "property": "band gap", "method": {"name": "HSE06, without phonons or spin–orbit coupling", "program": "dft", "known_error": "We have no test on such magnets, and in our tests on 44 magnetic insulators of 3d metals HSE06 missed the measured gap by 0.7 eV on average."}, "notes": ["The least direct gap is taken within one spin.", "Coordinates of k are in the reciprocal axes of the conventional cell.", "The remaining notes are on the crystal's structure and ground state.", "r²SCAN+U can choose the wrong magnetic order, or give one to a crystal that really has none."], "caution": "The crystal's structure or ground state is in some doubt; see the notes after the results.", "structure": {"cell": {"a": 7.009, "b": 11.898, "c": 14.617, "beta": 91.11}, "sites": [["Rb", "4a", 0, 0, 0], ["Ce", "4e", 0, 0.3456, 0.25], ["Sc", "4e", 0, 0.6589, 0.25], ["Cl", "8f", 0.1304, 0.4836, 0.6368], ["Cl", "8f", 0.1587, 0.186, 0.6493], ["Cl", "8f", 0.1959, 0.1742, 0.1513]], "relaxed_in": "r²SCAN+U (U = 1 eV on Ce)", "starting_structure": "a calculated one from the Alexandria database"}, "values": {"band_gap_eV": 1.4, "gap_type": "indirect", "valence_top_at": "Γ", "conduction_bottom_at": "zone-boundary point k = (0.5, 0.5, 0)", "least_direct_gap_eV": 1.46, "least_direct_gap_at": "Γ", "sizes_of_the_largest_moments_within_atomic_spheres_μB": {"Ce": 1.09, "Sc": 0.51}}, "ground_state": {"method": "r²SCAN+U", "program": "dft", "energy_above_hull_meV_per_atom": 42, "band_gap_eV": 0.38, "magnetic_order": "ferromagnetic", "kind_of_order_is_decided_in_this_method": false}, "notes_on_the_results": {"notes": ["Both edges belong to the majority spin.", "The remaining notes are on the crystal's structure and ground state.", "The crystal's relaxation began in space group P-31c with 18 atoms in the primitive cell, and didn't keep that symmetry.", "The magnetic order is undecided, since the lowest states are too close to rank with confidence.", "The gap depends on the order: in r²SCAN+U and on the same k-points, another state, with opposed spins and no net moment, has a gap that is 0.10 eV wider."]}, "run_times": {"this_property": ["HSE06 single point with band energies (18 atoms, 12 k-points, bands at 4 k-points, spin-polarised): 16 min on 16 vCPUs (Intel Xeon)."]}}